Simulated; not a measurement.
{"formula": "Y2MgAg5", "space_group": "I4/mmm", "property": "Bader charges", "method": {"name": "r²SCAN, with Bader's analysis of the density", "program": "our DFT code", "known_error": "In our tests on over 100 crystals, our DFT code's and VASP's mean charges of an element differed by 0.01 e in the median, and by about 0.3 e at most, in perchlorates, where our DFT code's match a calculation with all the electrons."}, "notes": ["Sites are numbered by element in the order of the structure's list, and are given only where an element's atoms differ by 0.05 e or more.", "A Bader charge is not an oxidation state: in a salt it's usually smaller, and in an alloy it also counts how the atoms share the space.", "Our own script averages the atoms' charges, and gives any maximum of the density on a bond between two like atoms of a non-metal or metalloid to those atoms.", "Electrons between the atoms, as in an electride, count as an atom's unless the density has a maximum there."], "structure": {"cell": {"a": 4.983, "c": 13.402}, "sites": [["Y", "4e", 0, 0, 0.2593], ["Mg", "2a", 0, 0, 0], ["Ag", "2b", 0, 0, 0.5], ["Ag", "8g", 0, 0.5, 0.1105]], "relaxed_in": "r²SCAN", "starting_structure": "a calculated one from the Alexandria database"}, "values": {"mean_charges_e": {"Y": 1.61, "Mg": 1.51, "Ag": -0.95}, "charges_of_unlike_sites_e": {"Ag1": -0.26, "Ag2": -1.12}, "mean_basin_volumes_Å3": {"Y": 16.6, "Mg": 7.0, "Ag": 25.2}}, "ground_state": {"method": "r²SCAN", "program": "our DFT code", "energy_above_hull_meV_per_atom": 89, "magnetic_order": "none"}, "run_times": {"this_property": ["Our DFT code, r²SCAN single point with Bader charges (8 atoms, 512 k-points): 24 s on 4 vCPUs (Intel Xeon)."]}}